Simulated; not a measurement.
{"formula": "YbTiF6", "space_group": "P-1", "property": "relaxed structure and formation energy", "method": {"name": "r²SCAN+U (U = 1.4 eV on Ti)", "program": "dft", "known_error": "On oxides and halides with a U in our tests, it missed measured formation enthalpies by 0.03 eV per atom and volumes by 1% on average."}, "notes": ["A learned potential took the relaxation's first steps, and DFT finished it. No distortion of lower symmetry was looked for, except any that an order of spins or orbitals brings, so the crystal may be unstable against one.", "The hull is built from a list of measured and predicted phases of these elements, in the same method. Most of those were relaxed by a learned potential and then loosely by DFT, which in a few left the potential's cell as it was.", "The energies of the metals with a U, and of O₂, F₂ and Cl₂, each have a shift that is fitted to measured formation enthalpies.", "In our tests on fluorides of Cr and Co, the method favoured the metal's higher valence by about 0.2 eV per metal atom, which bears on the energy above the hull.", "A label such as F1 counts that element's sites, in the structure's order.", "The formation energy is relative to fcc Yb, Ti's fitted energy and F₂'s fitted energy.", "r²SCAN binds trivalent Yb too weakly, by about 0.6 eV for each Yb atom beyond its usual error, and divalent YbCl₂ by 0.4, in our tests against measurement. It also puts Yb's filled 4f levels too high, which narrows the gap of a compound of divalent Yb or closes it.", "r²SCAN+U can choose the wrong magnetic order, or give one to a crystal that really has none.", "With a U, an order of the d orbitals can distort a crystal far more than it really does."], "caution": "Some of these results are doubtful; see the notes after them.", "values": {"formation_energy_eV_per_atom": -3.912, "energy_above_hull_meV_per_atom": 17, "band_gap_eV": 0.0, "states_at_fermi_level_per_eV_per_atom": 0.79, "unenhanced_sommerfeld_coefficient_mJ_per_K2_per_mol_of_atoms": 1.85, "density_g_per_cm3": 4.24, "volume_Å3_per_atom": 16.4, "magnetic_order": "antiferromagnetic", "kind_of_order_is_decided_in_this_method": true, "net_moment_μB_per_formula_unit": 0.0, "dimensions_of_bonding": 3, "is_polar": false, "nearest_neighbours_Å": {"Ti–F": 1.92, "Yb–F": 2.18}, "neighbours": {"Yb": "6 F (2 at 2.18 and 4 at 2.20 Å) [YbF₆ octahedron]", "Ti": "6 F (2 at 1.92, 2 at 1.93 and 2 at 1.94 Å) [TiF₆ octahedron]", "F1": "1 Ti at 1.94 Å and 1 Yb at 2.18 Å", "F2": "1 Ti at 1.93 Å and 1 Yb at 2.20 Å", "F3": "1 Ti at 1.92 Å and 1 Yb at 2.20 Å"}, "lowest_mixture_of_other_formulas": [{"formula": "Yb2TiF8", "space_group": "C2/m", "share_of_atoms": 0.458, "formation_energy_eV_per_atom": -4.072, "structure_is_by_analogy": true}, {"formula": "YbTiF7", "space_group": "P2_1", "share_of_atoms": 0.375, "formation_energy_eV_per_atom": -3.866, "structure_is_by_analogy": true}, {"formula": "TiF3", "space_group": "C2/c", "share_of_atoms": 0.167, "formation_energy_eV_per_atom": -3.682, "structure_is_from": "the Materials Project"}], "energy_above_that_mixture_meV_per_atom": 17}, "structure": {"cell": {"a": 5.582, "b": 5.609, "c": 5.754, "alpha": 61.85, "beta": 61.4, "gamma": 60.74}, "sites": [["Yb", "1a", 0, 0, 0], ["Ti", "1h", 0.5, 0.5, 0.5], ["F", "2i", 0.1845, 0.7331, 0.7353], ["F", "2i", 0.2738, 0.6599, 0.2576], ["F", "2i", 0.3441, 0.1919, 0.7273]], "relaxed_in": "r²SCAN+U (U = 1.4 eV on Ti)", "before_relaxation": {"source": "a guess, made by putting other elements into another crystal's structure, and relaxing or resizing it with learned potentials", "space_group": "R-3", "cell": {"a": 5.64, "c": 14.547}, "sites": [["Yb", "3a", 0, 0, 0], ["Ti", "3b", 0, 0, 0.5], ["F", "18f", 0.0238, 0.4461, 0.244]]}}, "notes_on_the_results": {"notes": ["The states at the Fermi level are averaged over about 0.1 eV. Its bands overlap so little that this average may be what gives it most of them, so they and the Sommerfeld coefficient are only rough.", "The crystal's relaxation began in space group R-3 with 8 atoms in the primitive cell, and didn't keep that symmetry.", "Through its 6 F, Yb shares corners with 6 Ti. Through its 6 F, Ti shares corners with 6 Yb.", "Another structure of this formula, one built by analogy with a form of CaTiF₆, in space group Fm-3m, lies 6 meV per atom above the crystal.", "Against the structure on which the magnetic orders were first compared, the lowest one's relaxation strains the crystal by up to 1.9% and shifts atoms by up to 0.08 Å.", "Occupations of the d shells' natural orbitals, out of 1 for each spin, with U = 1.4 eV on Ti: Ti, majority 0.68, 0.21, 0.20, 0.11 × 2 and minority 0.20, 0.19, 0.10 × 2, 0.09.", "The electrons with a U may settle in several states, and this is the lowest that a search found in this cell. The orbitals with a U have less symmetry than the starting structure, and the atoms were free to follow.", "Any gap is under 0.05 eV, as the valence and conduction bands touch or nearly do. They are at most 0.02 eV apart.", "Its bands and formation energy have no values with spin–orbit coupling, since the further runs for that didn't find the crystal's magnetic state again. In r²SCAN+U their gaps are 0.05 eV with it and none without it, on their own k-mesh.", "The crystal comes out as a metal with its U, which suits insulators: a U favours moments, and an order of charges or orbitals that would open a gap can be missed."]}, "run_times": {"relaxation_and_ground_state": ["The learned potential PET-MAD, first guess at the structure, which DFT may not use (8 atoms): 17 s on 4 vCPUs (Intel Xeon).", "r²SCAN+U single point, 13 runs: from 51 s (8 atoms, 150 k-points, light settings) to 17 min (8 atoms, 144 k-points, spin-polarised, light settings) on 4 vCPUs, summing to 1.9 h.", "r²SCAN+U single point, 8 runs (16 atoms, spin-polarised, light settings): from 3.8 min (75 k-points) to 12 min (72 k-points) on 16 vCPUs (Intel Xeon), summing to 53 min.", "r²SCAN+U single point, 2 runs (16 atoms, 432 k-points, spin-polarised): 15 to 44 min each on 32 vCPUs (Intel Xeon).", "r²SCAN+U search for the lowest filling of the orbitals, 3 runs (spin-polarised, light settings): from 87 s (8 atoms, 3×3×3 k-mesh) to 6.8 min (8 atoms, 16 k-points) on 4 vCPUs (Intel Xeon), summing to 14 min.", "r²SCAN+U relaxation, with its SCF unconverged, 10 runs (spin-polarised): from 2.7 min (8 atoms, 7×7×7 k-mesh) to 14 min (16 atoms, 432 k-points) on 16 vCPUs (Intel Xeon), summing to 50 min.", "r²SCAN+U relaxation, 4 runs (8 atoms, 7×7×7 k-mesh): from 5.8 min (27 steps) to 1.7 h (spin-polarised, 31 steps) on 16 vCPUs (Intel Xeon), summing to 2.7 h.", "r²SCAN+U relaxation, 4 runs (spin-polarised): from 13 min (8 atoms, 9×9×9 k-mesh, 3 steps) to 92 min (16 atoms, 432 k-points, 9 steps) on 32 vCPUs, summing to 2.3 h.", "r²SCAN+U relaxation, stopped by an error (8 atoms, 7×7×7 k-mesh, spin-polarised, 30 steps): 2.2 h on 16 vCPUs (Intel Xeon).", "r²SCAN+U relaxation, stopped by an error, 2 runs (8 atoms, spin-polarised, 30 steps): 2.2 h (864 k-points) and 2.6 h (9×9×9 k-mesh) on 32 vCPUs (Intel Xeon).", "r²SCAN+U single point, with its SCF unconverged, 2 runs (16 atoms, 432 k-points, spin-polarised): 12 to 23 min each on 16 vCPUs (Intel Xeon).", "r²SCAN+U single point with band energies, with its SCF unconverged, 2 runs (16 atoms, 432 k-points, bands at 388 k-points, spin-polarised): 6.5 to 15 min each on 16 vCPUs.", "r²SCAN+U single point with band energies (16 atoms, 432 k-points, bands at 388 k-points, spin-polarised): 11 min on 32 vCPUs (Intel Xeon).", "r²SCAN+U single point with density of states (16 atoms, 72 k-points, 576-point k-mesh for the density of states, spin-polarised): 20 min on 16 vCPUs (Intel Xeon).", "r²SCAN+U+SOC single point with density of states (16 atoms, 72 k-points, 576-point k-mesh for the density of states): 37 min on 16 vCPUs (Intel Xeon).", "r²SCAN+U+SOC single point with band energies, 2 runs (16 atoms, 72 k-points): 35 min (bands at 11 k-points) and 44 min (with a search for the band edges over many further k-points) on 16 vCPUs (Intel Xeon).", "Together these used 428 vCPU-hours."]}}